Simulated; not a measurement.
{"formula": "Ru", "space_group": "R-3m", "property": "Bader charges", "method": {"name": "r²SCAN, with Bader's analysis of the density", "program": "our DFT code", "known_error": "In our tests on over 100 crystals, our DFT code's and VASP's mean charges of an element differed by 0.01 e in the median, and by about 0.3 e at most, in perchlorates, where our DFT code's match a calculation with all the electrons."}, "notes": ["A Bader charge is not an oxidation state: in a salt it's usually smaller, and in an alloy it also counts how the atoms share the space.", "Our own script averages the atoms' charges, and gives any maximum of the density on a bond between two like atoms of a non-metal or metalloid to those atoms.", "Electrons between the atoms, as in an electride, count as an atom's unless the density has a maximum there."], "structure": {"cell": {"a": 2.7, "c": 19.29}, "sites": [["Ru", "3a", 0, 0, 0], ["Ru", "6c", 0, 0, 0.2206]], "relaxed_in": "r²SCAN", "starting_structure": "a calculated one from the Open Quantum Materials Database"}, "values": {"mean_charges_e": {"Ru": 0.0}, "mean_basin_volumes_Å3": {"Ru": 13.5}}, "ground_state": {"method": "r²SCAN", "program": "our DFT code", "energy_above_hull_meV_per_atom": 42, "magnetic_order": "none"}, "notes_on_the_results": {"notes": ["The remaining notes are on the crystal's structure and ground state.", "Another structure of this formula, a measured one (COD 9017842) in space group P6_3/mmc, lies 41 meV per atom below the crystal."]}, "run_times": {"this_property": ["Our DFT code, r²SCAN single point with Bader charges (3 atoms, 6,272 k-points): 26 s on 4 vCPUs (AMD EPYC)."]}}